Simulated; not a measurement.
{"formula": "CoGaAsO", "space_group": "P4/nmm", "property": "electric field gradients and quadrupole couplings", "method": {"name": "r²SCAN", "program": "dft", "known_error": "In our tests on 74 crystals, none a known magnet or with a U, 83 quadrupole couplings lay typically 10% from the measured ones, but small ones can be far off, and in four salts with nearly degenerate d orbitals Fe's Mössbauer splittings were mostly 1.6 to 3 times too large."}, "notes": ["The gradients are for atoms at rest. Vzz is the tensor's principal value of largest size. A coupling is the size of eQVzz/h, for the isotope's tabulated quadrupole moment Q (Stone, IAEA, INDC(NDS)-0833, 2021).", "The gradients are those of the magnetic state, whose order, uneven filling of the orbitals or slight distortion can give a site a gradient or an asymmetry that the structure's symmetry forbids. Where it makes a site's atoms differ, the largest is given. An NQR line leaves out the hyperfine field of that order, which would split it."], "caution": "Some of these results are doubtful; see the notes after them.", "structure": {"origin_choice": 2, "cell": {"a": 3.621, "c": 9.542}, "sites": [["Co", "2a", 0.75, 0.25, 0], ["Ga", "2c", 0.25, 0.25, 0.4103], ["As", "2c", 0.25, 0.25, 0.8544], ["O", "2b", 0.75, 0.25, 0.5]], "relaxed_in": "r²SCAN", "starting_structure": "a calculated one from the Open Quantum Materials Database"}, "values": {"sites": {"Co": {"Vzz_1e21_V_per_m2": 0.67, "asymmetry": 0.0, "isotope": "59Co", "quadrupole_coupling_size_MHz": 6.82, "highest_NQR_line_MHz": 1.46}, "Ga": {"Vzz_1e21_V_per_m2": 1.77, "asymmetry": 0.0, "isotope": "69Ga", "quadrupole_coupling_size_MHz": 7.33, "highest_NQR_line_MHz": 3.66}, "As": {"Vzz_1e21_V_per_m2": -5.3, "asymmetry": 0.0, "Vzz_axis": "along c", "isotope": "75As", "quadrupole_coupling_size_MHz": 39.9, "highest_NQR_line_MHz": 19.9}, "O": {"Vzz_1e21_V_per_m2": 2.23, "asymmetry": 0.0, "isotope": "17O", "quadrupole_coupling_size_MHz": 1.38, "highest_NQR_line_MHz": 0.413}}}, "ground_state": {"method": "r²SCAN", "program": "dft", "energy_above_hull_meV_per_atom": 436, "magnetic_order": "antiferromagnetic"}, "notes_on_the_results": {"notes": ["By Löwdin's projections, As's p orbital along the axis of Vzz holds 1.22 electrons, and the two across it 1.14 each on average. These counts move charge from anions to cations, so they compare only between sites with like neighbours, and to about 0.03 electron. In our tests an imbalance of under 0.2 electron followed the gradient poorly.", "At Co, Ga and O, a coarser mesh of k-points may change the gradient by up to a quarter, or by 0.04 × 10²¹ V/m² where it is small.", "The remaining notes are on the crystal's structure and ground state.", "DFT often gives a metal weak moments that the real one lacks, so this one's may not be real."]}, "run_times": {"this_property": ["r²SCAN single point with electric field gradients, 2 runs (16 atoms, spin-polarised): 31 s (392 k-points) and 42 s (784 k-points) on 16 vCPUs (AMD EPYC).", "r²SCAN single point (16 atoms, 392 k-points, spin-polarised): 40 s on 16 vCPUs (AMD EPYC).", "Together these used 30 vCPU-minutes."]}}